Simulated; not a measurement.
{"formula": "Cs2Al2As2O7", "space_group": "Imm2", "property": "large polarons", "method": {"name": "r²SCAN, by Fröhlich's model and Feynman's solution of it, from the band masses, the Born charges and the vibrations at Γ", "program": "dft", "known_error": "In our tests on six simple semiconductors and halides, the electrons' coupling lay within 20% of the value that follows from measurements in five (listed by Devreese, arXiv:cond-mat/0004497) and was half of it in CuCl (whose measured phonon we took from memory), and holes, edges of d or f bands and compounds of Pb, Bi or Po weren't tested."}, "notes": ["Spin–orbit coupling is left out. Where an edge is made of the levels of As, other than s levels, it can change that carrier's mass severalfold, and the other values change with the mass.", "Masses are in electron masses, at the polar phonons' energy from each band edge, and α is the Fröhlich coupling. The model leaves out short-range forces, which can trap a carrier whatever its α.", "Here k is in the reciprocal vectors of the cell that is given.", "The remaining notes are on the crystal's structure and ground state.", "The gap in r²SCAN is typically 20 to 30% too narrow, by our tests."], "caution": "Some of these results are doubtful; see the notes after them.", "values": {"electron_frohlich_coupling": 4.78, "electron_polaron_binding_meV": 172, "electron_polaron_mass_m_e": 3.8, "hole_frohlich_coupling": 11.9, "hole_polaron_binding_meV": null, "hole_polaron_mass_m_e": null, "mean_longitudinal_polar_phonon_meV": 34}, "structure": {"cell": {"a": 5.485, "b": 10.058, "c": 8.894}, "sites": [["Cs", "2a", 0, 0, 0], ["Cs", "2b", 0, 0.5, 0.1463], ["Al", "4d", 0, 0.162, 0.406], ["As", "4d", 0, 0.2984, 0.7269], ["O", "2a", 0, 0, 0.3429], ["O", "4d", 0, 0.1608, 0.6049], ["O", "8e", 0.2433, 0.2464, 0.8437]], "relaxed_in": "r²SCAN", "starting_structure": "a calculated one from the Materials Project"}, "ground_state": {"method": "r²SCAN", "program": "dft", "energy_above_hull_meV_per_atom": 0, "magnetic_order": "none"}, "notes_on_the_results": {"notes": ["ε∞ is 2.79 and ε₀ is 6.68, and 1/ε∞ − 1/ε₀, as a mean over directions, is 0.207. The longitudinal polar modes that screen most lie between 11 and 105 meV. One mean stands for them only roughly.", "Electrons, at a point near k = (0, 0, 0.8): the conductivity mass is 0.95, and α uses ⟨√m⟩² = 1.0. Summed over the polar modes, α is 4.78, and with a mean phonon of 34 meV the length √(ħ/2mω) is 10.7 Å. The polaron is bound by 172 meV, and its mass is 3.8. With the band's anisotropy, the coupling adds to the polaron's mass, to first order, as α = 5.30 would in a round band. By direction and band, the masses run from about 0.56 to 2.1 or more, so one mass stands for them only roughly.", "Holes, at the zone-boundary point k = (0.5, 0, 0.5): the conductivity mass is 4.3, and α uses ⟨√m⟩² = 6.2. Summed over the polar modes, α is 11.88, and with a mean phonon of 34 meV the length √(ħ/2mω) is 4.3 Å. The polaron is bound by 608 meV, and its mass is 2400. With the band's anisotropy, the coupling adds to the polaron's mass, to first order, as α = 16.48 would in a round band. By direction and band, the masses run from about 2.5 to 83 or more, so one mass stands for them only roughly. The polaron's binding and mass count as no value, since so strongly coupled a carrier may well trap itself and hop, which a large polaron's model doesn't describe.", "Each band within 0.12 eV of an edge is calculated out to 0.4 Å⁻¹ from it, and interpolated smoothly between the calculated directions. The conductivity mass is from the carriers' mean squared speed in those bands, by Boltzmann's weights. Their kT is set to two fifths of the phonons' energy, so that a parabolic band's current would be carried at that energy.", "For the coupling and the range of masses, a band is taken as a parabola in each direction, which understates α and the polaron's mass where it flattens further out. Where it doesn't reach the phonons' energy, the parabola is fitted where it comes nearest to that, and is rough. In the coupling, a split-off band counts by its Boltzmann factor at 300 K, or is left out if it's over 0.04 eV away and flat in some direction. A polaron's mass is the conductivity mass times the factor that Feynman's whole solution gives for the ellipsoid that best fits its band.", "The lowest vibration at Γ, at 22 cm⁻¹, is too near zero to tell whether the crystal would distort."]}, "run_times": {"this_property": ["r²SCAN DFPT Γ-point phonons, permittivity and Born charges with their ground state (13 atoms, 45 k-points, further k-points of its own for the field's response): 32 s on 16 vCPUs (AMD EPYC).", "r²SCAN single point with band energies, 2 runs (13 atoms, 45 k-points, bands at 105 k-points): 12 to 14 s each on 16 vCPUs (AMD EPYC).", "r²SCAN single point with band energies, 2 runs (13 atoms, 45 k-points, bands at 17 k-points): 24 to 32 s each on 4 vCPUs (Intel Xeon).", "r²SCAN single point with band energies, 5 runs (13 atoms, 45 k-points, bands at 17 k-points): 14 to 43 s each on 4 vCPUs (Intel Xeon), summing to 2.0 min.", "Together these used 27 vCPU-minutes."]}}